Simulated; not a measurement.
{"material": "amorphous Ti₀.₉Ta₀.₁O₂.₀₅ on monolayer MoSe₂", "family": "amorphous insulators on monolayer channels", "design": {"channel": "MoSe2", "host": "Ti", "guest": "Ta", "share": 0.1, "nitrogen": 0}, "what": "one cell of amorphous Ti₀.₉Ta₀.₁O₂.₀₅", "formula": "Ta4Ti31O72", "method": "Quenched from the melt with the learned potential PET-MAD, which also gave the vibrations, and relaxed with its cell in r²SCAN (our DFT code). The gap with vibrations is from one snapshot, so its difference from the gap at rest is noisy. A gap is at Γ. It passes over one filled level for every 20 anions, and up to as many empty ones that are spread over fewer than ten atoms. Our DFT code is version 0.2.0, and VASP is version 6.6.1, in our patched build r10. PET-MAD gives forces in two ways, as the gradient of its energy and by a quicker direct prediction, which needn't agree with it. This cell was quenched with the gradient, and the glasses in the method's own check against measurements with the direct forces. The optical permittivity is from r²SCAN in VASP.", "check_against_measurements": {"summary": "This method failed its check, against 20 barriers for holes by photoemission on MoS₂ and WS₂ of one or more layers. A change of insulator was 1.31 eV off (root mean square), where 0.5 was allowed and predicting no change gives 1.28. The values were 1.0 eV off, and the worst, one each of TiO₂ and ZnO, 2.5 eV. Three changes of channel on silica were 0.95 eV off, against 0.57. Six conduction edges by internal photoemission were from 0.4 eV too low to 1.4 eV too high. These figures are from before hydrogen was tethered to the anions in the melt. The channel's gap, which the barrier for electrons subtracts, is unchecked, as are the density, the permittivity and the bonds.", "properties": {}}, "caveats": ["By our own rule, a cell is partly crystallised if its cations' strongest Bragg peak is over half a perfect crystal's. Glassy ones have 0.15 to 0.4 of it, and some lie between.", "The hybrid's gaps of these glasses can miss those of real films by about 2 eV either way. Silica's is 9.9 eV against a measured 8.9 (Afanas'ev and Stesmans, 2000)."], "quench_ps": 13.8, "partly_crystallised": false, "density_g_cm3": 3.565, "optical_permittivity_zz": 4.294, "gap_ev": {"r2scan": 3.449, "hse06": 4.647, "dielectric_dependent_pbe0": 5.246, "dielectric_dependent_pbe0_with_vibrations": 4.78}, "cations": {"Ta": {"anions_around": 6.0, "median_bond_angstrom": 1.966}, "Ti": {"anions_around": 5.032, "median_bond_angstrom": 1.881}}, "largest_force_left_ev_angstrom": 0.034, "structure_from_learned_potential": {"lattice_angstrom": [[11.601, 0.0, 0.0], [0.0, 11.601, 0.0], [0.0, 0.0, 11.601]], "sites_fractional": [["Ti", 0.5315, 0.1927, 0.6562], ["Ta", 0.9187, 0.2056, 0.0235], ["Ti", 0.8829, 0.7584, 0.758], ["O", 0.1293, 0.0209, 0.3897], ["Ti", 0.2498, 0.0215, 0.4997], ["O", 0.1687, 0.665, 0.5659], ["Ti", 0.7795, 0.343, 0.7737], ["O", 0.906, 0.3232, 0.6841], ["O", 0.4193, 0.2986, 0.6235], ["O", 0.1219, 0.98, 0.1451], ["O", 0.9637, 0.0865, 0.7388], ["Ti", 0.818, 0.7114, 0.2778], ["O", 0.7584, 0.4916, 0.5335], ["O", 0.9295, 0.6881, 0.6075], ["O", 0.7042, 0.0302, 0.3212], ["O", 0.2803, 0.2611, 0.0714], ["O", 0.1661, 0.9948, 0.809], ["O", 0.318, 0.1034, 0.6312], ["Ta", 0.4219, 0.5005, 0.2854], ["Ti", 0.23, 0.253, 0.9098], ["Ta", 0.4256, 0.253, 0.158], ["Ti", 0.7014, 0.4233, 0.4005], ["O", 0.7695, 0.9029, 0.0853], ["O", 0.6037, 0.9467, 0.9606], ["Ti", 0.6194, 0.1457, 0.3849], ["O", 0.7793, 0.4712, 0.2768], ["O", 0.4799, 0.6281, 0.2034], ["Ti", 0.1857, 0.1279, 0.1374], ["Ti", 0.3173, 0.0208, 0.7736], ["O", 0.1401, 0.1786, 0.5389], ["O", 0.4936, 0.0933, 0.7745], ["O", 0.7042, 0.1209, 0.8881], ["O", 0.1514, 0.2519, 0.7498], ["O", 0.5143, 0.1886, 0.0394], ["O", 0.5014, 0.1836, 0.2895], ["O", 0.7011, 0.7145, 0.1822], ["Ti", 0.2363, 0.5331, 0.5167], ["O", 0.4812, 0.7582, 0.0152], ["Ti", 0.6552, 0.6305, 0.8301], ["Ti", 0.6202, 0.811, 0.0788], ["O", 0.0878, 0.6598, 0.0685], ["O", 0.3624, 0.5591, 0.4337], ["O", 0.9268, 0.146, 0.5153], ["O", 0.9356, 0.6522, 0.8526], ["Ti", 0.379, 0.7386, 0.8651], ["Ti", 0.0834, 0.7907, 0.5776], ["O", 0.5533, 0.4601, 0.3766], ["O", 0.5436, 0.9057, 0.19], ["O", 0.9463, 0.0607, 0.285], ["O", 0.014, 0.8466, 0.7173], ["Ti", 0.5586, 0.0901, 0.9217], ["O", 0.249, 0.4552, 0.6686], ["O", 0.8321, 0.8918, 0.833], ["O", 0.2224, 0.3658, 0.4798], ["O", 0.897, 0.5027, 0.0447], ["O", 0.3648, 0.9794, 0.4015], ["O", 0.3373, 0.0777, 0.1717], ["O", 0.6564, 0.2707, 0.7052], ["O", 0.8554, 0.2965, 0.9118], ["O", 0.1109, 0.7814, 0.24], ["Ti", 0.4029, 0.9472, 0.2458], ["O", 0.8851, 0.857, 0.2622], ["O", 0.2718, 0.5896, 0.2088], ["Ti", 0.0398, 0.9103, 0.3073], ["Ti", 0.1157, 0.6152, 0.2405], ["Ti", 0.8107, 0.0033, 0.2154], ["O", 0.3393, 0.5866, 0.9744], ["O", 0.2675, 0.795, 0.9921], ["O", 0.7239, 0.4834, 0.8088], ["O", 0.7323, 0.705, 0.7002], ["O", 0.711, 0.2682, 0.4031], ["O", 0.9434, 0.6142, 0.2548], ["Ti", 0.0186, 0.9641, 0.8347], ["Ti", 0.9128, 0.4524, 0.1899], ["Ti", 0.0108, 0.5731, 0.9647], ["O", 0.3154, 0.1251, 0.8967], ["O", 0.7972, 0.1154, 0.1], ["O", 0.2029, 0.9002, 0.5788], ["O", 0.087, 0.1989, 0.0091], ["O", 0.3245, 0.3632, 0.8624], ["O", 0.0403, 0.8591, 0.9578], ["O", 0.5054, 0.6537, 0.8068], ["O", 0.4911, 0.3979, 0.1607], ["O", 0.2732, 0.6601, 0.7817], ["O", 0.0808, 0.452, 0.1936], ["Ti", 0.7887, 0.6411, 0.5599], ["Ti", 0.7756, 0.9863, 0.9491], ["Ta", 0.2561, 0.2918, 0.6231], ["Ti", 0.2662, 0.517, 0.8511], ["O", 0.9295, 0.0501, 0.9516], ["O", 0.7597, 0.7082, 0.4251], ["O", 0.121, 0.4805, 0.901], ["O", 0.5686, 0.1133, 0.5283], ["O", 0.137, 0.5354, 0.3816], ["O", 0.3282, 0.8227, 0.2012], ["Ti", 0.1499, 0.3722, 0.3194], ["Ti", 0.0003, 0.1987, 0.6494], ["O", 0.692, 0.7123, 0.9489], ["O", 0.9144, 0.2973, 0.1569], ["Ti", 0.3667, 0.6894, 0.109], ["O", 0.015, 0.3192, 0.383], ["Ti", 0.0242, 0.1603, 0.3988], ["Ti", 0.1383, 0.8274, 0.0683], ["O", 0.3151, 0.365, 0.2765], ["O", 0.0202, 0.8339, 0.443], ["O", 0.3831, 0.883, 0.7971], ["O", 0.1462, 0.208, 0.2607]]}, "structure_after_r2scan": {"lattice_angstrom": [[11.779, 0.404, 0.047], [0.404, 11.449, -0.232], [0.047, -0.232, 11.621]], "sites_fractional": [["Ti", 0.5334, 0.1911, 0.6572], ["Ta", 0.9154, 0.2071, 0.0281], ["Ti", 0.891, 0.7483, 0.7585], ["O", 0.1237, 0.0174, 0.387], ["Ti", 0.2412, 0.022, 0.4995], ["O", 0.1679, 0.6615, 0.5767], ["Ti", 0.7712, 0.3356, 0.7815], ["O", 0.8968, 0.322, 0.6921], ["O", 0.4128, 0.2863, 0.6175], ["O", 0.1261, 0.9866, 0.1288], ["O", 0.9682, 0.0829, 0.7321], ["Ti", 0.8163, 0.7158, 0.2807], ["O", 0.7594, 0.4961, 0.5254], ["O", 0.9311, 0.6812, 0.6042], ["O", 0.7021, 0.0284, 0.3178], ["O", 0.2717, 0.2714, 0.0696], ["O", 0.1654, 0.9844, 0.8074], ["O", 0.3045, 0.0979, 0.6359], ["Ta", 0.4216, 0.4995, 0.286], ["Ti", 0.2225, 0.2729, 0.9134], ["Ta", 0.4154, 0.2514, 0.1593], ["Ti", 0.7053, 0.4294, 0.3906], ["O", 0.7685, 0.9058, 0.0848], ["O", 0.6072, 0.944, 0.9571], ["Ti", 0.6187, 0.1534, 0.3802], ["O", 0.7835, 0.4901, 0.2755], ["O", 0.4813, 0.6261, 0.2129], ["Ti", 0.1833, 0.1302, 0.1264], ["Ti", 0.3114, 0.0212, 0.7785], ["O", 0.1381, 0.1786, 0.5345], ["O", 0.4879, 0.0934, 0.7701], ["O", 0.6987, 0.1189, 0.8867], ["O", 0.1428, 0.2586, 0.7466], ["O", 0.5014, 0.1847, 0.0329], ["O", 0.4975, 0.1799, 0.2859], ["O", 0.7029, 0.7217, 0.1823], ["Ti", 0.2379, 0.5266, 0.5196], ["O", 0.4836, 0.7552, 0.0207], ["Ti", 0.6578, 0.6354, 0.8251], ["Ti", 0.6241, 0.8149, 0.076], ["O", 0.0899, 0.6554, 0.067], ["O", 0.3606, 0.553, 0.4391], ["O", 0.9298, 0.1551, 0.5132], ["O", 0.9493, 0.639, 0.8493], ["Ti", 0.3812, 0.7375, 0.8706], ["Ti", 0.0848, 0.7939, 0.5776], ["O", 0.5566, 0.4636, 0.3731], ["O", 0.5406, 0.9128, 0.1881], ["O", 0.9432, 0.062, 0.2856], ["O", 0.016, 0.8376, 0.7191], ["Ti", 0.5559, 0.0868, 0.9142], ["O", 0.2482, 0.4533, 0.6701], ["O", 0.8335, 0.8868, 0.8337], ["O", 0.2203, 0.3605, 0.4804], ["O", 0.9097, 0.502, 0.045], ["O", 0.361, 0.9915, 0.4027], ["O", 0.3356, 0.0827, 0.1654], ["O", 0.6488, 0.272, 0.7111], ["O", 0.8429, 0.2961, 0.9215], ["O", 0.1115, 0.7851, 0.2374], ["Ti", 0.4016, 0.9557, 0.2472], ["O", 0.8838, 0.8565, 0.26], ["O", 0.2761, 0.5909, 0.2074], ["Ti", 0.0307, 0.9068, 0.3173], ["Ti", 0.1213, 0.6128, 0.2389], ["Ti", 0.8116, 0.0064, 0.2135], ["O", 0.354, 0.5777, 0.9755], ["O", 0.2681, 0.789, 0.0002], ["O", 0.722, 0.4834, 0.8116], ["O", 0.7394, 0.7046, 0.703], ["O", 0.7133, 0.2709, 0.3861], ["O", 0.9493, 0.6202, 0.2572], ["Ti", 0.0213, 0.9615, 0.8332], ["Ti", 0.9194, 0.4584, 0.1923], ["Ti", 0.0217, 0.5627, 0.9655], ["O", 0.2966, 0.1266, 0.8988], ["O", 0.7978, 0.1206, 0.1026], ["O", 0.1989, 0.8961, 0.5705], ["O", 0.0801, 0.2041, 0.0071], ["O", 0.3323, 0.3503, 0.851], ["O", 0.0406, 0.8527, 0.9518], ["O", 0.5087, 0.654, 0.8038], ["O", 0.4871, 0.3916, 0.1611], ["O", 0.2777, 0.657, 0.7899], ["O", 0.0869, 0.4496, 0.1937], ["Ti", 0.792, 0.645, 0.5561], ["Ti", 0.7767, 0.9877, 0.9504], ["Ta", 0.2508, 0.2867, 0.6246], ["Ti", 0.2805, 0.513, 0.8556], ["O", 0.9266, 0.0509, 0.9479], ["O", 0.7601, 0.7222, 0.4286], ["O", 0.1425, 0.46, 0.9131], ["O", 0.579, 0.1167, 0.5237], ["O", 0.1419, 0.5389, 0.3803], ["O", 0.3337, 0.8275, 0.2085], ["Ti", 0.1498, 0.3703, 0.3226], ["Ti", 0.0009, 0.1993, 0.6513], ["O", 0.6949, 0.7121, 0.9489], ["O", 0.9138, 0.3003, 0.166], ["Ti", 0.3766, 0.6926, 0.1146], ["O", 0.0148, 0.3295, 0.3846], ["Ti", 0.0218, 0.1661, 0.3944], ["Ti", 0.1339, 0.8268, 0.0661], ["O", 0.3156, 0.3632, 0.2783], ["O", 0.009, 0.8347, 0.4478], ["O", 0.3856, 0.883, 0.8104], ["O", 0.1447, 0.2057, 0.2594]]}, "run_times": ["r²SCAN and HSE06 on the channel in our DFT code, 2 runs (3 to 12 atoms): 10 to 58 s each on 16 vCPUs (AMD EPYC).", "melt and quench of the film with PET-MAD, 16 runs (134 atoms): 2,154 to 2,543 s each on 4 vCPUs (AMD EPYC, Intel Xeon).", "relaxation of the sheet on the film with PET-MAD and D3, 16 runs (170 atoms): 380 to 1,174 s each on 4 vCPUs (AMD EPYC, Intel Xeon).", "r²SCAN+rVV10 relaxation of the stack in our DFT code, 16 runs (170 atoms): 89 to 233 s each on 16 vCPUs (AMD EPYC, Intel Xeon).", "melt, quench and vibrations of the glass with PET-MAD, on its energy's gradient, 6 runs (107 atoms): 3,656 to 4,447 s each on 4 vCPUs (AMD EPYC).", "r²SCAN relaxation of the glass in our DFT code, 6 runs (107 atoms): 217 to 1,549 s each on 16 vCPUs (AMD EPYC, Intel Xeon).", "levels of the glass in our DFT code, once with HSE06 and twice with dielectric-dependent PBE0, 6 runs (107 atoms): 373 to 1,463 s each on 16 vCPUs (AMD EPYC, Intel Xeon)."]}